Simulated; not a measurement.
{"formula": "Cs2RbCrCl6", "space_group": "Fm-3m", "property": "band gap", "method": {"name": "HSE06, without phonons or spin–orbit coupling", "program": "dft", "known_error": "In our tests on 44 magnetic insulators of 3d metals, HSE06 missed the measured gap, mostly an edge of absorption, by 0.7 eV on average, and was usually too wide."}, "notes": ["Whether the gap is direct is judged in the zone of the magnetic cell, which is twice as large as the crystal's primitive cell and folds its bands.", "Excitations within a partly filled d shell can absorb light far below this gap.", "The remaining notes are on the crystal's structure and ground state.", "r²SCAN+U+rVV10 can choose the wrong magnetic order, or give one to a crystal that really has none."], "values": {"band_gap_eV": 4.41, "gap_type": "indirect, but nearly direct", "least_direct_gap_eV": 4.42, "sizes_of_the_largest_moments_within_atomic_spheres_μB": {"Cr": 2.75}}, "structure": {"cell": {"a": 10.765}, "sites": [["Cs", "8c", 0.25, 0.25, 0.25], ["Rb", "4a", 0, 0, 0], ["Cr", "4b", 0.5, 0.5, 0.5], ["Cl", "24e", 0.2816, 0, 0]], "relaxed_in": "r²SCAN+U+rVV10 (U = 1 eV on Cr)", "starting_structure": "a calculated one from the Alexandria database"}, "ground_state": {"method": "r²SCAN+U+rVV10", "program": "dft", "energy_above_hull_meV_per_atom": 11, "band_gap_eV": 3.27, "magnetic_order": "antiferromagnetic"}, "notes_on_the_results": {"notes": ["The remaining notes are on the crystal's structure and ground state.", "The spins lie 7.6 Å or more apart and hardly couple, so they would be paramagnetic at all but the lowest temperatures."]}, "run_times": {"this_property": ["HSE06 single point with band energies (20 atoms, 16 k-points, bands at 2 k-points, spin-polarised): 95 s on 16 vCPUs (AMD EPYC)."]}}